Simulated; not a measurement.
{"formula": "La5Mg4Cu", "space_group": "P4/mmm", "property": "magnetic moments under pressure", "method": {"name": "r²SCAN, from cells of slightly less and more volume with the shape and atoms relaxed, at 0 K", "program": "dft", "known_error": "In our tests of r²SCAN on three strongly magnetic metals, the net moment's fall with pressure was within 12% of the measured one in two of them, but three times too small in YFe₂, and in 29 crystals whose d ln m/d ln V was 1 or more, another meta-GGA found no magnetic order in half, and typically differed by a factor of two in the rest."}, "caution": "The crystal's structure or ground state is in some doubt; see the notes after the results.", "values": {"log_moment_slope_with_log_volume": 3.64, "hydrostatic_bulk_modulus_GPa": 37.0}, "structure": {"cell": {"a": 3.867, "c": 20.04}, "sites": [["La", "1a", 0, 0, 0], ["La", "2g", 0, 0, 0.2057], ["La", "2g", 0, 0, 0.419], ["Mg", "2h", 0.5, 0.5, 0.1029], ["Mg", "2h", 0.5, 0.5, 0.3099], ["Cu", "1d", 0.5, 0.5, 0.5]], "relaxed_in": "r²SCAN", "starting_structure": "a calculated one from the Alexandria database"}, "ground_state": {"method": "r²SCAN", "program": "dft", "energy_above_hull_meV_per_atom": 20, "magnetic_order": "ferrimagnetic", "kind_of_order_is_decided_in_this_method": false}, "notes_on_the_results": {"notes": ["With 2% less and more volume (steps of 0.02 in ln V), and the shape and atoms relaxed, in the same magnetic order, the pressure changes by +0.76 and −0.72 GPa, which is a bulk modulus of 37.0 GPa. Each 1% of volume changes a by 0.28% and c by 0.43%.", "The integral of the spin density's size, which is 0.09 μB per atom, changes by −8.68% when squeezed and by +5.87% when stretched, so d ln m/d ln V is 3.64. The net moment changes by −0.037 and +0.018 μB per formula unit.", "The remaining notes are on the crystal's structure and ground state.", "The magnetic order is undecided, since the lowest states are too close to rank with confidence. DFT often gives a metal weak moments that the real one lacks, so this one's may not be real."]}, "run_times": {"this_property": ["r²SCAN relaxation in a fixed cell, 5 runs (10 atoms, 324 k-points, spin-polarised): from 26 s (1 step) to 76 s (4 steps) on 16 vCPUs (AMD EPYC), summing to 4.3 min."]}}